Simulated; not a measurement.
{"formula": "Ba3Sr4O7", "space_group": "Immm", "property": "vacancy", "of": {"defect": "O vacancy", "site": ["O", "4j", 0.5, 0, 0.0735], "charge": 0}, "method": {"name": "r²SCAN supercell, relaxed in a fixed cell", "program": "dft", "known_error": "In 25 pure metals the vacancy's energy was 0.3 eV from the measured one on average and up to 1.1 eV off, and O's in twelve oxides 0.8 eV and up to 1.9; no alloy or metallic compound was checked, and of magnetic compounds only two oxides, whose O vacancies were 0.3 and 0.9 eV too high."}, "notes": ["It is in a supercell of 84 atoms that repeats every 11.3 Å.", "In the compound the chemical potential of O is at most its element's, and wherever it is lower, the vacancy costs less by as much.", "This functional tends to spread electrons that may really be localised, with a distortion and a deep level, and no starting structure was made to localise a single one.", "Only the neutral defect was calculated, though in a crystal with a gap a charged one may cost less.", "An element's sites are numbered in the order in which the structure lists them.", "The remaining notes are on the crystal's structure and ground state.", "The gap in r²SCAN is typically 20 to 30% too narrow, by our tests."], "values": {"formation_energy_with_its_atom_put_in_its_element_eV": 6.41, "the_same_with_no_atom_moved_eV": 6.86, "element_as": "O₂ molecules", "change_of_net_moment_muB": null}, "structure": {"cell": {"a": 3.763, "b": 5.336, "c": 26.466}, "sites": [["Ba", "2a", 0, 0, 0], ["Ba", "4i", 0, 0, 0.1451], ["Sr", "4i", 0, 0, 0.2852], ["Sr", "4i", 0, 0, 0.4282], ["O", "2d", 0.5, 0, 0.5], ["O", "4j", 0.5, 0, 0.0735], ["O", "4j", 0.5, 0, 0.2221], ["O", "4j", 0.5, 0, 0.3597]], "relaxed_in": "r²SCAN", "starting_structure": "a calculated one from the Materials Project"}, "ground_state": {"method": "r²SCAN", "program": "dft", "energy_above_hull_meV_per_atom": 36, "magnetic_order": "none"}, "notes_on_the_results": {"notes": ["Of the sites that DFT relaxed, the cheapest is O2.", "Relaxing moves the nearest atoms: 2 Sr by 0.17 Å outwards; 4 Ba by 0.09 Å outwards on average.", "It has a moment of 1.00 μB. This cell's electrons don't divide between the spins in whole numbers, as a lone defect's would, so its moment is unsure. The crystal's gap in r²SCAN is 2.88 eV, and the vacancy leaves 1.0 electrons in it, about 1.8 eV above the valence band, and 1.0 electrons in the conduction band or near it. Electrons or holes crowd the band of so small a cell, and an estimate of that, 0.11 eV, has been taken off the energy. Even so, the vacancy's energy can lie 0.5 eV from a lone one's.", "A learned potential (PET-OMat) gave DFT its first guesses, and found no other low minimum by pushing the atoms around this vacancy. Also relaxed: O1, 0.18 eV higher (its largest move is Sr's 0.11 Å and its highest filled level lies about 2.8 eV above the valence band); O4, 0.20 eV higher (its largest move is Sr's 0.12 Å and its highest filled level lies about 2.8 eV above the valence band); O3, 0.27 eV higher (its largest move is Sr's 0.11 Å and its highest filled level lies about 2.8 eV above the valence band)."]}, "run_times": {"this_property": ["The learned potential PET-OMat, relaxations of a supercell with a vacancy (83 atoms, 4 defect positions): 43 s on 16 vCPUs (AMD EPYC).", "r²SCAN relaxation in a fixed cell, 6 runs (4 k-points): from 28 s (84 atoms, 4 steps) to 71 s (83 atoms, spin-polarised, 6 steps) on 16 vCPUs (AMD EPYC), summing to 3.8 min.", "r²SCAN single point, 16 runs (83 atoms): from 14 s (4 k-points) to 2.5 min (4 k-points, spin-polarised) on 16 vCPUs (AMD EPYC), summing to 14 min.", "r²SCAN single point, 2 runs (14 atoms): 9 s (24 k-points) and 26 s (72 k-points) on 4 vCPUs (AMD EPYC).", "Together these used 5.1 vCPU-hours.", "Its runs, timed or not, include those on the perfect crystal, but not any shared ones behind its element's energy."]}}